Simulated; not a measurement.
{"formula": "Y2InTe4", "space_group": "Fd-3m", "property": "electric field gradients and quadrupole couplings", "method": {"name": "r²SCAN+rVV10", "program": "dft", "known_error": "In our tests on 74 crystals, 83 quadrupole couplings of various elements lay typically 10% from the measured ones, and within 25% four times in five, though small ones can be far off."}, "notes": ["The gradients are for atoms at rest. Vzz is the tensor's principal value of largest size.", "Spin–orbit coupling is left out, which can move the gradients at and beside In and Te. In our tests it moved some heavy elements' by next to nothing, and Bi's in Bi₂Se₃ by over half."], "caution": "Some of these results are doubtful; see the notes after them.", "values": {"sites": {"Y": {"Vzz_1e21_V_per_m2": -0.73, "asymmetry": 0.0}, "In": {"Vzz_1e21_V_per_m2": 0.0}, "Te": {"Vzz_1e21_V_per_m2": 24.5, "asymmetry": 0.0, "Vzz_axis": "along ⟨111⟩ (towards a neighbouring In)"}}}, "structure": {"origin_choice": 2, "cell": {"a": 12.641}, "sites": [["Y", "16c", 0, 0, 0], ["In", "8b", 0.375, 0.375, 0.375], ["Te", "32e", 0.2427, 0.2427, 0.2427]], "relaxed_in": "r²SCAN+rVV10", "starting_structure": "a calculated one from the Alexandria database"}, "ground_state": {"method": "r²SCAN+rVV10", "program": "dft", "energy_above_hull_meV_per_atom": 81, "magnetic_order": "none"}, "notes_on_the_results": {"notes": ["Among the atoms of Te, Vzz lies along 4 different directions.", "By Löwdin's projections, Te's p orbital along the axis of Vzz holds 1.38 electrons, and the two across it 1.61 each on average. These counts move charge from anions to cations, so they compare only between sites with like neighbours, and to about 0.03 electron. In our tests such counts followed large changes of a gradient, but not always those of about 10%.", "At Y, a coarser mesh of k-points may change the gradient by up to a quarter, or by 0.04 × 10²¹ V/m² where it is small."]}, "run_times": {"this_property": ["r²SCAN+rVV10 single point with electric field gradients (14 atoms, 7×7×7 k-mesh): 8 s on 16 vCPUs (AMD EPYC).", "r²SCAN+rVV10 single point with electric field gradients (14 atoms, 6×6×6 k-mesh): 42 s on 4 vCPUs (Intel Xeon).", "r²SCAN+rVV10 single point (14 atoms, 6×6×6 k-mesh): 60 s on 4 vCPUs (Intel Xeon).", "Together these used 8.9 vCPU-minutes."]}}